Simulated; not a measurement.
{"formula": "C9H10CoO9", "space_group": "P-1", "property": "band gap", "method": {"name": "HSE06, without phonons or spin–orbit coupling", "program": "dft", "known_error": "In our tests on 44 magnetic insulators of 3d metals, HSE06 missed the measured gap, mostly an edge of absorption, by 0.7 eV on average, and was usually too wide."}, "notes": ["The least direct gap is taken within one spin.", "HSE06's band edges were sought on its k-mesh, at points where the ground state's bands lie at or near their edges, and where its own levels pointed to a narrower gap. So a place that symmetry doesn't fix is usually taken from those bands, and is only rough.", "Excitations within a partly filled d shell can absorb light far below this gap.", "Coordinates of k are in the reciprocal axes of the conventional cell.", "The remaining notes are on the crystal's structure and ground state.", "r²SCAN+U+rVV10 can choose the wrong magnetic order, or give one to a crystal that really has none."], "values": {"band_gap_eV": 3.68, "gap_type": "between opposite spins", "valence_top_at": "zone-boundary point k = (0.5, 0.5, 0)", "conduction_bottom_at": "zone-boundary point k = (0, 0.5, 0.5)", "least_direct_gap_eV": 3.79, "least_direct_gap_at": "near k = (0.18, 0.36, 0.3)", "sizes_of_the_largest_moments_within_atomic_spheres_μB": {"Co": 2.64}}, "structure": {"cell": {"a": 6.81, "b": 7.143, "c": 12.407, "alpha": 76.38, "beta": 88.75, "gamma": 65.26}, "sites": [["Co", "1a", 0, 0, 0], ["Co", "1e", 0.5, 0.5, 0], ["H", "2i", -0.0169, 0.3079, 0.6322], ["H", "2i", 0.0185, 0.3311, 0.2315], ["H", "2i", 0.0756, 0.0921, 0.2269], ["H", "2i", 0.0966, 0.6155, 0.0382], ["H", "2i", 0.1138, 0.6844, 0.9016], ["H", "2i", 0.1628, 0.2915, 0.4558], ["H", "2i", 0.168, 0.7847, 0.6459], ["H", "2i", 0.2489, 0.8078, 0.3744], ["H", "2i", 0.4333, 0.8654, 0.8832], ["H", "2i", 0.4628, 0.2832, 0.1981], ["C", "2i", 0.1532, 0.2594, 0.8327], ["C", "2i", 0.1515, 0.282, 0.6303], ["C", "2i", 0.251, 0.2742, 0.5318], ["C", "2i", 0.2661, 0.2599, 0.7275], ["C", "2i", 0.3999, 0.7809, 0.1705], ["C", "2i", 0.4165, 0.7839, 0.3723], ["C", "2i", 0.4358, 0.7512, 0.5784], ["C", "2i", 0.4667, 0.2443, 0.5298], ["C", "2i", 0.4844, 0.2251, 0.7266], ["O", "2i", -0.0037, 0.4258, 0.8422], ["O", "2i", 0.0358, 0.7796, 0.7555], ["O", "2i", 0.1585, 0.687, 0.976], ["O", "2i", 0.1976, 0.899, 0.1515], ["O", "2i", 0.2169, 0.0812, 0.904], ["O", "2i", 0.2296, 0.787, 0.5713], ["O", "2i", 0.4533, 0.2741, 0.1209], ["O", "2i", 0.4571, 0.2854, 0.335], ["O", "2i", 0.4836, 0.3364, 0.888]], "relaxed_in": "r²SCAN+U+rVV10 (U = 2.3 eV on Co)", "starting_structure": "a measured one from the Crystallography Open Database"}, "ground_state": {"method": "r²SCAN+U+rVV10", "program": "dft", "energy_above_hull_meV_per_atom": 111, "band_gap_eV": 2.83, "magnetic_order": "ferrimagnetic"}, "notes_on_the_results": {"notes": ["The valence top is in the spin of the positive moments, and the conduction bottom in the other.", "The remaining notes are on the crystal's structure and ground state.", "Its opposed Co moments are equal, as in an antiferromagnet, and it counts as ferrimagnetic only because no symmetry relates their sites."]}, "run_times": {"this_property": ["HSE06 single point with band energies (58 atoms, 18 k-points, bands at 8 k-points, spin-polarised): 3.3 min on 32 vCPUs (Intel Xeon)."]}}